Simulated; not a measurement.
{"material": "Hf0.5Zr0.5O2 with Ba on 3.12% of the cation sites and compensating vacancies on 1.56% of the O sites, as a (111) film at +3% biaxial strain", "series": ["Hf0.5Zr0.5O2 with 1 X on cation sites and 1 anion vacancy, in a cell of 32 formula units, as a (111) film at +3% strain: the element X changes", "Hf0.5Zr0.5O2 with 1 Ba on cation sites and 1 anion vacancy, in a cell of 32 formula units, as a (111) film: the strain changes", "Fluorite oxides with 1 Ba on cation sites and 1 anion vacancy, in a cell of 32 formula units, as a (111) film at +3% strain: the host changes"], "method": "Plane-wave PAW DFT in our DFT code, with static nuclei, in a neutral periodic cell of 32 formula units, Zr16Hf15BaO63. Structures were searched with the learned potential PET-MAD, which also proposed the steps, and relaxed on r²SCAN+rVV10's forces at the k-point (¼, ¼, ¼). Values in r²SCAN, PBEsol and LDA are each relaxed again in that functional, on its own lattice, and HSE06's are single points on the r²SCAN+rVV10 structures. Energies, gaps and charges are taken on four k-points that include Γ, after a search for lower electronic states, which also tries spin in the main method, and in the others if the gap is narrow. A gap is between the last filled and the first empty level there, a defect's included. The smooth cutoff is centred at 570 eV, or 510 eV in HSE06. The film is a bulk cell with no surfaces, whose plane is held at this strain from the same composition's stress-free polar phase (positive is tensile). It can stretch and shear out of that plane. The polar phase's long axis is a, its polar and spacer layers alternate along b, and its polar axis is c. Space groups are those of the pure oxides. The starting state was tested for a plateau by relaxing its atoms further, towards 0.001 eV/Å, and then its cell if they moved, and any fall of over 0.5 meV per formula unit was kept. The reversed states and any minimum on a route weren't tested so. The cations are in one fixed quasi-random arrangement. Coordinations are Hoppe's effective ones, with their weighted bond lengths. The dopants' and vacancies' sites aren't searched again in the reversed state, so it can differ in energy. Uniform reversal is a climbing elastic band on which the rows of anions along c are held in step, as is the ions' net shift along a and b. The atoms are otherwise free. A barrier is its top over the starting state. That top wasn't tested for a second unstable direction, so a lower way may lie beside it. The polarisation is half the charge that a reversal moves along c, by Berry phases. Those phases, and the images' and the reversed state's energies, are at (¼, ¼, ¼). The steepest slope is the field along c at which the band's own path would run downhill throughout. Nothing is relaxed in a field, so it only estimates the intrinsic coercive field. Real films switch by nuclei and moving walls, at lower fields. The free path holds no atoms, and its barrier depends on the cell's size. It was searched with PET-MAD, on which its way between the saddles rests. The other methods have only the saddle that is highest in the main one.", "known_errors": ["The checks against measurements give mean differences, for r²SCAN+rVV10 unless another method is named. Our marks were set beforehand. A value's is in brackets, and changes between compositions or stresses have to be within 50% of their size, with 80% going the right way.", "The polarisation by the tetragonal route, against spontaneous ones inferred from Y-doped HfO2 films: 12% off on 3 values (mark 20%). This met our marks.", "That polarisation, against √3 times the remanent one of (111) HfO2 films with Ce, Y or Zr: 2.1 times as large on 5 values (mark 20%); the changes are 46% off; 2 of 2 go the right way. This missed our marks. A remanent value counts only the part of a film that is polar and switches.", "The steepest slope of a uniform reversal's energy against its polarisation, on the route where it's least, against the coercive fields along c of (111) HfO2 films with Ce, Y or Zr: 7.7 times as large on 5 values (mark 50%). This missed our marks. Films switch by nuclei and moving walls.", "Barriers have no measured values. Other dopants weren't checked, nor the effects of vacancies or strain.", "VASP's r²SCAN+rVV10 differs by 4% on 22 barriers (of 74 meV per formula unit on average).", "In undoped crystals, on 24 barriers (of 106 meV per formula unit on average), the differences from the RPA are 5% for r²SCAN+rVV10, 7% for r²SCAN, 5% for PBEsol, 9% for LDA and 12% for HSE06.", "The free path is searched twice, the second time harder, and the lower sound one is kept. ", "Our DFT code warns that the Berry phases' mesh is coarse, but 2×2×4 k-points changed 15 polarisations by 0.3% at most.", "Another quasi-random arrangement of the dopants changed 48 uniform barriers by 11% on average, and 37 meV per formula unit at most."], "doubts": ["Some of these results are doubtful; see the notes after them."], "starting_state": {"r²SCAN+rVV10": {"a_b_c_A": [5.342, 5.11, 5.138], "angles_deg": [92.1, 92.1, 91.9], "volume_per_cation_site_A3": 34.99, "by_element": {"Ba": {"coordination": 7.1, "bond_A": 2.617, "bader_charge_e": 1.54}, "Hf": {"coordination": 6.4, "bond_A": 2.137, "bader_charge_e": 2.73}, "Zr": {"coordination": 6.3, "bond_A": 2.149, "bader_charge_e": 2.68}, "O": {"coordination": 3.2, "bond_A": 2.145, "bader_charge_e": -1.36}}, "mean_anion_shifts_from_fluorite_A": {"tetragonal_along_a": 0.371, "polar_along_c": 0.249, "antipolar_along_c": 0.254}, "mean_stress_in_the_plane_GPa": 8.2}, "gap_eV": {"r²SCAN+rVV10": 4.25, "HSE06": 5.34}}, "uniform_reversal": {"by the tetragonal structure": {"motion": "The threefold oxygens go back through their fluorite sites, and the same layers end polar.", "no_band_to_a_reversed_state": "In r²SCAN+rVV10 the reversed state relaxed to a structure nearer to the tetragonal phase. It ended 0.31 Å rms from the pure tetragonal phase, with 0 atoms over 0.7 Å from its sites, and 38% of the way to the polar phase."}, "with the layers changing roles": {"motion": "The spacer layers turn polar as the polar ones turn into spacers. Halfway is the Pbcn structure, or the tetragonal one where the antipolar shift vanishes.", "barrier_meV_per_formula_unit": {"r²SCAN+rVV10": 53.2, "r²SCAN": 32.6, "PBEsol": 53.2, "HSE06": 23.8}, "HSE06_along_the_band": {"about": "The r²SCAN+rVV10 top is image 8, where the start is 0. HSE06 was run on each inner image whose r²SCAN+rVV10 energy over the start is positive and exceeds 80% of HSE06's at that top, and its highest counts as its top. Its own path wasn't relaxed.", "energy_by_image_meV_per_formula_unit": {"2": 7.0, "3": 10.8, "4": 9.3, "5": 7.1, "6": 7.5, "7": 13.5, "8": 19.7, "9": 23.8, "10": 18.7, "11": 11.1}}, "polarisation_uC_per_cm2": {"r²SCAN+rVV10": 40.7, "r²SCAN": 36.9, "PBEsol": 41.4, "LDA": 44.7}, "steepest_slope_as_a_field_there_and_back_MV_per_cm": {"r²SCAN+rVV10": [9.8, 9.6], "r²SCAN": [6.5, 6.9], "PBEsol": [10.1, 9.8]}, "reversed_state's_energy_meV_per_formula_unit": {"r²SCAN+rVV10": 11.6, "r²SCAN": 10.3, "PBEsol": 10.6, "LDA": 11.9}, "no_field": "In LDA the band takes another way, or is too irregular for one.", "antipolar_shift_near_halfway_A": {"r²SCAN+rVV10": 0.32, "r²SCAN": 0.33, "PBEsol": 0.31, "LDA": 0.05}, "r²SCAN+rVV10": {"polarisation_normal_to_the_film_uC_per_cm2": 22.9, "anions'_mean_travel_against_the_cations_A": 0.465, "effective_charge_of_an_anion_over_that_travel_e": -1.94, "images": {"charge_switched_uC_per_cm2": [0.0, 6.6, 13.7, 21.3, 28.6, 34.7, 40.2, 45.6, 50.0, 58.6, 66.4, 74.2, 81.3], "energy_meV_per_formula_unit": [0.0, 6.1, 20.7, 34.2, 42.1, 46.4, 48.9, 51.8, 53.1, 47.6, 33.6, 18.2, 11.6], "largest_force_left_eV_per_A": 0.06}}, "top": {"r²SCAN+rVV10": {"a_b_c_A": [5.498, 5.084, 5.187], "angles_deg": [91.9, 89.9, 90.4], "volume_per_cation_site_A3": 36.22, "by_element": {"Ba": {"coordination": 6.5, "bond_A": 2.598, "bader_charge_e": 1.55}, "Hf": {"coordination": 5.7, "bond_A": 2.09, "bader_charge_e": 2.73}, "Zr": {"coordination": 5.6, "bond_A": 2.106, "bader_charge_e": 2.69}, "O": {"coordination": 2.8, "bond_A": 2.1, "bader_charge_e": -1.36}}, "mean_anion_shifts_from_fluorite_A": {"tetragonal_along_a": 0.468, "polar_along_c": -0.04, "antipolar_along_c": 0.3}, "mean_stress_in_the_plane_GPa": 3.8}, "gap_eV": {"r²SCAN+rVV10": 4.34, "HSE06": 5.43}}}, "across the cation planes": {"motion": "The threefold oxygens go on through a plane of cations, by the Pbcm structure. That moves charge the opposite way to the other two routes.", "barrier_meV_per_formula_unit": {"r²SCAN+rVV10": 161.3, "PBEsol": 160.8, "LDA": 162.2, "HSE06": 189.1}, "polarisation_uC_per_cm2": {"r²SCAN+rVV10": 72.2, "PBEsol": 72.2, "LDA": 70.4}, "steepest_slope_as_a_field_there_and_back_MV_per_cm": {"r²SCAN+rVV10": [16.4, 14.8], "PBEsol": [17.1, 15.0], "LDA": [17.8, 16.4]}, "reversed_state's_energy_meV_per_formula_unit": {"r²SCAN+rVV10": 2.0, "PBEsol": 0.9, "LDA": 2.4}, "r²SCAN+rVV10": {"polarisation_normal_to_the_film_uC_per_cm2": 40.6, "anions'_mean_travel_against_the_cations_A": 0.784, "effective_charge_of_an_anion_over_that_travel_e": -2.04, "images": {"charge_switched_uC_per_cm2": [0.0, 9.2, 21.6, 36.4, 53.3, 71.1, 90.2, 107.8, 123.0, 135.1, 144.5], "energy_meV_per_formula_unit": [0.0, 10.3, 47.0, 98.6, 142.6, 160.7, 139.4, 91.2, 42.4, 10.5, 2.0], "largest_force_left_eV_per_A": 0.03}}, "top": {"r²SCAN+rVV10": {"a_b_c_A": [5.376, 5.047, 5.093], "angles_deg": [93.4, 92.2, 92.2], "volume_per_cation_site_A3": 34.43, "by_element": {"Ba": {"coordination": 7.3, "bond_A": 2.649, "bader_charge_e": 1.54}, "Hf": {"coordination": 6.0, "bond_A": 2.125, "bader_charge_e": 2.71}, "Zr": {"coordination": 5.8, "bond_A": 2.135, "bader_charge_e": 2.67}, "O": {"coordination": 3.0, "bond_A": 2.121, "bader_charge_e": -1.35}}, "mean_anion_shifts_from_fluorite_A": {"tetragonal_along_a": 0.353, "polar_along_c": 0.63, "antipolar_along_c": 0.626}, "mean_stress_in_the_plane_GPa": 9.4}, "gap_eV": {"r²SCAN+rVV10": 4.06, "HSE06": 5.07}}}}, "easiest_uniform_route": {"r²SCAN+rVV10": "with the layers changing roles", "PBEsol": "with the layers changing roles", "HSE06": "with the layers changing roles"}, "lowest_free_path_found": {"search": "PET-MAD relaxed 8 paths, towards 2 reversed states. The one that was kept, by its r²SCAN+rVV10 top, began as the route with the layers changing roles, taken as a moving front. It has 1 high summit in PET-MAD, of which r²SCAN+rVV10 refined 1.", "barrier_meV_per_formula_unit": null}, "changes": {"from": "Hf0.5Zr0.5O2 with Ba on 3.12% of the cation sites and compensating vacancies on 1.56% of the O sites, as a (111) film at 0% biaxial strain", "the barrier to uniform reversal with the layers changing roles, in meV per formula unit": "Not compared, as the two cases' bands pass by different structures halfway.", "the barrier to uniform reversal across the cation planes, in meV per formula unit": {"r²SCAN+rVV10": 17.8, "PBEsol": 15.9, "LDA": 18.8, "HSE06": 19.0, "methods_agree_on_the_sign": "yes among these, but there is no value in r²SCAN"}, "the polarisation that reverses across the cation planes, in μC/cm²": {"r²SCAN+rVV10": 8.3, "PBEsol": 8.1, "LDA": 6.6, "methods_agree_on_the_sign": "yes among these, but there is no value in r²SCAN"}}, "r²SCAN+rVV10_structure_at_the_top_with_the_layers_changing_roles": {"cell_A": [[10.993, -0.221, -0.117], [0.133, 10.167, -0.117], [0.133, -0.221, 10.37]], "fractional_positions": {"Ba": "0.9854 0.9737 0.9924", "Hf": "0.0338 0.0072 0.5173; 0.9772 0.2606 0.7710; 0.0331 0.4945 0.5105; 0.9753 0.7565 0.2756; 0.2816 0.2541 0.5136; 0.2740 0.7600 0.5206; 0.4763 0.2438 0.2649; 0.4796 0.2578 0.7731; 0.5229 0.4929 0.0257; 0.5243 0.4962 0.5238; 0.4796 0.7466 0.2674; 0.7261 0.0078 0.7664; 0.7698 0.2615 0.0263; 0.7779 0.2531 0.5215; 0.7539 0.7420 0.0337", "Zr": "0.9802 0.2509 0.2645; 0.0169 0.5016 0.0279; 0.9999 0.7293 0.7387; 0.2230 0.9961 0.2572; 0.2308 0.0069 0.7640; 0.2648 0.2481 0.0184; 0.2324 0.5042 0.2608; 0.2265 0.4955 0.7761; 0.2721 0.7540 0.0173; 0.5290 0.9976 0.0184; 0.5211 0.9961 0.5236; 0.4850 0.7421 0.7641; 0.7240 0.0031 0.2701; 0.7272 0.4987 0.2826; 0.7325 0.5061 0.7770; 0.7684 0.7631 0.5307", "O": "0.1691 0.1159 0.1131; 0.0732 0.1079 0.3538; 0.1849 0.1104 0.5948; 0.0891 0.1253 0.8336; 0.0872 0.3838 0.1695; 0.1728 0.3859 0.4189; 0.0837 0.3867 0.6670; 0.1579 0.3792 0.9179; 0.1745 0.6070 0.1061; 0.0751 0.6129 0.3595; 0.1588 0.6299 0.6262; 0.0770 0.6116 0.8689; 0.0991 0.8575 0.1755; 0.1721 0.8866 0.4212; 0.0918 0.8841 0.6627; 0.1821 0.8729 0.9000; 0.4212 0.1346 0.1069; 0.3281 0.1392 0.3563; 0.4290 0.1476 0.6109; 0.3351 0.1418 0.8622; 0.3382 0.3649 0.1685; 0.4215 0.3676 0.4177; 0.3364 0.3723 0.6691; 0.4094 0.3778 0.9171; 0.4156 0.6281 0.1187; 0.3241 0.6447 0.3632; 0.4145 0.6350 0.6096; 0.3329 0.6385 0.8593; 0.3468 0.8717 0.1637; 0.4203 0.8648 0.4172; 0.3521 0.8800 0.6607; 0.4328 0.8613 0.9159; 0.6699 0.1150 0.1139; 0.5712 0.1051 0.3594; 0.6771 0.1122 0.6062; 0.5778 0.1100 0.8564; 0.5896 0.3708 0.1656; 0.6675 0.3811 0.4269; 0.5840 0.3886 0.6752; 0.6602 0.3828 0.9160; 0.6633 0.6063 0.1258; 0.5720 0.6087 0.3676; 0.6661 0.6199 0.6244; 0.5876 0.6236 0.8826; 0.5932 0.8662 0.1590; 0.6678 0.8831 0.4191; 0.5988 0.8764 0.6667; 0.6987 0.8987 0.9282; 0.9092 0.1624 0.1127; 0.8258 0.1435 0.3597; 0.9280 0.1473 0.6069; 0.8299 0.1459 0.8614; 0.8397 0.3920 0.1647; 0.9144 0.3742 0.4186; 0.8317 0.3724 0.6731; 0.9053 0.3826 0.9166; 0.9167 0.6510 0.1097; 0.8198 0.6496 0.3654; 0.9153 0.6275 0.6024; 0.8345 0.6620 0.8661; 0.8342 0.8695 0.1730; 0.9185 0.8712 0.4325; 0.8481 0.8682 0.6924"}}, "notes_on_the_results": {"doubts": ["In LDA the band with the layers changing roles settled on another way than in r²SCAN+rVV10, so its top (31.3 meV per formula unit) isn't counted as this route's barrier.", "In r²SCAN, the reversed state of the route across the cation planes distorted past our own limits for counting it as that phase, or changed its variant. It ended 0.27 Å rms from the pure polar phase, with 4 atoms over 0.7 Å from its sites, and 31% of the way to the monoclinic phase.", "The structure found as the free path's top lies no higher than an end of its path in r²SCAN+rVV10 (10.5 meV per formula unit), so no barrier is given.", "r²SCAN+rVV10 found no saddle near the free path's top, which was only relaxed across PET-MAD's path, and wasn't relaxed in other functionals.", "The free path's top lies at 1.32 eV a cell in PET-MAD and 0.33 in r²SCAN+rVV10, where an atom has moved 0.87 Å from the path. So the search is a poor guide here, and it wasn't tested that this saddle still joins the two states."]}, "run_times": ["tighter r²SCAN+rVV10 relaxations of the phases in our DFT code, 6 runs (95 atoms): 58 to 114 s each on 8 vCPUs (AMD EPYC 9755, Intel Xeon).", "one route's r²SCAN+rVV10 relaxations and elastic bands in our DFT code, with starts and steps from PET-MAD, 3 runs (95 atoms): 588 to 957 s each on 8 vCPUs (AMD EPYC 9755).", "a search for paths with PET-MAD, and its r²SCAN+rVV10 saddles in our DFT code, 2 runs (95 atoms): 950 to 1,400 s each on 16 vCPUs (Intel Xeon 6975P-C, Intel Xeon Platinum 8488C).", "r²SCAN+rVV10 single points in our DFT code, with a search for lower electronic states and Bader charges (95 atoms): 1,541 s on 8 vCPUs (AMD EPYC 9755).", "the phases, bands and saddle relaxed again in r²SCAN, in our DFT code, with steps from PET-MAD (95 atoms): 1,193 s on 8 vCPUs (AMD EPYC 9755).", "tighter r²SCAN relaxations of the phases in our DFT code (95 atoms): 362 s on 8 vCPUs (AMD EPYC 9755).", "r²SCAN single points in our DFT code, with a search for lower electronic states (95 atoms): 753 s on 8 vCPUs (AMD EPYC 9755).", "the phases, bands and saddle relaxed again in PBEsol, in our DFT code, with steps from PET-MAD (95 atoms): 1,285 s on 8 vCPUs (AMD EPYC 9755).", "tighter PBEsol relaxations of the phases in our DFT code (95 atoms): 343 s on 8 vCPUs (AMD EPYC 9755).", "PBEsol single points in our DFT code, with a search for lower electronic states (95 atoms): 142 s on 8 vCPUs (AMD EPYC 9755).", "the phases, bands and saddle relaxed again in LDA, in our DFT code, with steps from PET-MAD (95 atoms): 1,797 s on 8 vCPUs (AMD EPYC 9755).", "tighter LDA relaxations of the phases in our DFT code (95 atoms): 267 s on 8 vCPUs (AMD EPYC 9755).", "LDA single points in our DFT code, with a search for lower electronic states (95 atoms): 151 s on 8 vCPUs (AMD EPYC 9755).", "HSE06 single points in our DFT code, with a search for lower electronic states, 2 runs (95 atoms): 68 to 86 s each on one H100.", "r²SCAN+rVV10 single points in our DFT code, with a search for lower electronic states and Berry phases (95 atoms): 1,697 s on 8 vCPUs (AMD EPYC 9755).", "r²SCAN single points in our DFT code, with a search for lower electronic states and Berry phases (95 atoms): 797 s on 8 vCPUs (AMD EPYC 9755).", "PBEsol single points in our DFT code, with a search for lower electronic states and Berry phases (95 atoms): 348 s on 8 vCPUs (AMD EPYC 9755).", "LDA single points in our DFT code, with a search for lower electronic states and Berry phases (95 atoms): 396 s on 8 vCPUs (AMD EPYC 9755)."]}